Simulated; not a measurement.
{"formula": "BaAl2O(BO3)2", "space_group": "R32", "property": "point defect", "of": {"defect": "N on O's site", "site": ["O", "18f", 0.0269, 0.5748, 0.9328]}, "method": {"name": "r²SCAN supercell at one k-point, searched from several starting structures in PBEsol, corrected for its size, and set against HSE06's band edges", "program": "VASP 6.6.1, with our DFT code for the band edges and the permittivity, and pydefect 0.10.1 for the correction", "known_error": "Twenty-four acceptors' levels were 0.26 eV from measured ones on average, and mostly too deep; formation energies were 0.5 eV off for Schottky and Frenkel pairs, nearly all in halides, and a like calculation of neutral oxygen vacancies was 0.8 eV off."}, "notes": ["Charges from +1 to −1 were calculated, in a supercell of 48 atoms whose images lie 10.0 Å apart. There, at one mean-value k-point, away from Γ, VASP relaxed eleven defect structures with PBEsol, and then, with r²SCAN, the best at each charge that the defect held. A relaxation stops, often at its first step in the second functional, once it is predicted to gain under 4 meV more in the first or 8 meV in the second, and that gain is counted. One that runs out of steps may have up to 50 meV left. The size correction (after Kumagai and Oba) uses a static permittivity of 4.9 to 6.2 by axis. Of two sites it is on the one that is lowest at a charge of −1, by 1.45 eV in PBEsol. Its other charges were started only there, and on another site its levels may differ.", "The remaining notes are on the crystal's structure and ground state.", "The gap in r²SCAN is typically 20 to 30% too narrow, by our tests."], "caution": "Some of these results are doubtful; see the notes after them.", "values": {"host_band_gap_eV": 6.39, "stable_charges": [1, 0, -1], "transition_levels": [{"charges": "+1/0", "above_valence_band_eV": 0.96, "below_conduction_band_eV": 5.43}, {"charges": "0/-1", "above_valence_band_eV": 3.17, "below_conduction_band_eV": 3.21}], "formation_energy_with_fermi_level_at_valence_band_top_eV": {"+1": 1.73, "0": 2.69, "-1": 5.86}, "formation_energy_with_fermi_level_in_mid_gap_eV": 2.67, "growth_for_these_energies": {"favours_the_defect": "most", "chemical_potentials_from_elements_at_0_K_eV": {"N": -1.03, "O": -3.31}, "in_equilibrium_with": ["the phases into which the crystal would decompose, in its place", "N₂ gas at 1000 K and 1 bar", "solid Al₂O₃ from the Materials Project", "solid Ba₇Al₆₄O₁₀₃ from the Materials Project", "solid Ba₆Al₄(B₆O₁₃)(B₆O₁₄)(BO₃)₂", "solid BN from the Materials Project"]}, "unpaired_electrons": {"+1": 2, "0": 1, "-1": 0}, "capture_of_a_carrier": {"charge_before": 0, "captures": "electron", "zero_phonon_line_eV": 3.21, "relaxation_energy_eV": 1.36, "mean_phonon_energy_meV": 89, "huang_rhys_factor": null, "classical_barrier_to_nonradiative_capture_eV": 0.63, "emission_peak_if_radiative_eV": 1.85, "emission_width_at_300_K_eV": 0.85}}, "structure": {"cell": {"a": 5.022, "c": 24.519}, "sites": [["Ba", "3a", 0, 0, 0], ["Al", "6c", 0, 0, 0.4315], ["B", "6c", 0, 0, 0.2632], ["O", "3b", 0, 0, 0.5], ["O", "18f", 0.0269, 0.5748, 0.9328]], "relaxed_in": "r²SCAN", "starting_structure": "a calculated one from the Materials Project"}, "ground_state": {"method": "r²SCAN", "program": "our DFT code", "energy_above_hull_meV_per_atom": 18, "magnetic_order": "none"}, "notes_on_the_results": {"notes": ["Aligned by the mean electrostatic potential, HSE06's valence-band top lies 0.82 eV below r²SCAN's, and its conduction-band bottom 0.31 eV above r²SCAN's, whose gap is 5.26 eV with the supercell's settings. Unless it is said below, a deep level stays put while those edges move, so its depth changes by that edge's shift.", "At a charge of −1, it has 1 B at 1.38 Å and 1 Al at 1.77 Å, where O had 1 B at 1.37 Å and 1 Al at 1.77 Å, and lies 0.3 Å off the site. At a charge of 0, with one unpaired electron and 76% of the atoms' spin on one N, it has 1 B at 1.41 Å and 1 Al at 1.84 Å, where O had 1 B at 1.37 Å and 1 Al at 1.77 Å. At a charge of +1, with two unpaired electrons and 69% of the atoms' spin on one N, it has 1 B at 1.48 Å and 1 Al at 1.90 Å, where O had 1 B at 1.37 Å and 1 Al at 1.77 Å, and lies 0.5 Å off the site.", "These energies put the crystal 18 meV per atom above its competing phases of other formulas, which is within the functional's error, so it is taken as level with them, which narrows the chemical potentials' range or fixes them.", "At a charge of 0 the defect can capture an electron from the conduction-band bottom, which frees 3.21 eV. The atoms then move, by 3.9 amu^½ Å in mass-weighted distance, and give 1.36 eV to phonons, so the emission peaks at 1.85 eV. Of that relaxation, 0.57 eV is the correction for the cell's size, mostly for the ions' polarisation beyond it. The motion and its forces are only those within the cell. By the forces that set off that motion, the phonons' mean energy is 89 meV, and so the Huang–Rhys factor is 15. That makes the band 0.82 eV wide at half its height in the cold, and 0.85 eV at 300 K. The two states' parabolas cross 0.63 eV up, which is the classical barrier to capture without light. Any error in HSE06's gap passes into these energies. Stiff modes rule the phonons' mean energy, and far softer ones the atoms' motion, so that Huang–Rhys factor can't be trusted. The electron is taken from its band's edge, though by this method it first traps itself in this crystal, by perhaps 0.16 eV, which would lower the zero-phonon line by as much. In our tests in GaN, this method's emission peaks were 0.15 to 0.9 eV too low.", "N₂ and O₂ are taken as no richer than at 1000 K and 1 bar, and all else is at 0 K. With the Fermi level less than 0.53 eV below the conduction-band bottom its energy is below zero, so it would form until it had pushed the Fermi level back.", "By this method, the last hole at a charge of +1 is bound hardly more deeply, if at all, than one that traps itself in the perfect crystal, which gains 1.17 eV with its self-interaction avoided. So it may belong or pass to the host, and that charge may not be stable. Each charge's spin was chosen at a k-point that splits degenerate levels, and in PBEsol unless another came close there, so a higher one may be the true one. Only the nearest neighbours are listed, so longer bonds may be left out. HSE06 often makes so wide a gap too narrow, by a few tenths of an eV or, in the widest, by over 2 eV, so levels may lie further from one edge or both than is given, and one just inside the true gap may be missed. The edges' error also passes into the formation energies of charged states, and of those with a shallow or localised carrier."]}, "run_times": {"this_property": ["Our DFT code, r²SCAN single point (12 atoms, 64 k-points): 7 s on 4 vCPUs (AMD EPYC).", "Our DFT code, HSE06 single point with band energies (12 atoms, 32 k-points, bands at 1 k-point): 22 s on 16 vCPUs (AMD EPYC).", "Our DFT code, r²SCAN single point with band energies (12 atoms, 108 k-points, bands at 4 k-points): 10 s on 4 vCPUs (AMD EPYC).", "Our DFT code, r²SCAN DFPT Γ-point phonons, permittivity and Born charges with their ground state (12 atoms, 64 k-points, further k-points of its own for the field's response): 19 s on 16 vCPUs (AMD EPYC).", "pydefect, finite-size charge corrections, 12 runs: 2 to 4 s each on 4 vCPUs, summing to 32 s.", "Its runs, timed or not, include those on the perfect crystal, and any on an element, but not those behind its hull of competing phases."]}}